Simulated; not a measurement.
{"formula": "Ni5PdGa2", "space_group": "Pbam", "property": "Bader charges", "method": {"name": "r²SCAN, with Bader's analysis of the density", "program": "our DFT code", "known_error": "In our tests on over 100 crystals, our DFT code's and VASP's mean charges of an element differed by 0.01 e in the median, and by about 0.3 e at most, in perchlorates, where our DFT code's match a calculation with all the electrons."}, "notes": ["A Bader charge is not an oxidation state: in a salt it's usually smaller, and in an alloy it also counts how the atoms share the space.", "Our own script averages the atoms' charges, and gives any maximum of the density on a bond between two like atoms of a non-metal or metalloid to those atoms.", "Electrons between the atoms, as in an electride, count as an atom's unless the density has a maximum there.", "The remaining notes are on the crystal's structure and ground state.", "r²SCAN can give a metal moments that are too large, or that the real one lacks, and can choose the wrong order."], "values": {"mean_charges_e": {"Ni": -0.1, "Pd": -0.54, "Ga": 0.51}, "mean_basin_volumes_Å3": {"Ni": 11.3, "Pd": 15.2, "Ga": 11.1}}, "structure": {"cell": {"a": 5.125, "b": 10.227, "c": 3.58}, "sites": [["Ni", "2a", 0, 0, 0], ["Ni", "4g", 0.0066, 0.2456, 0], ["Ni", "4h", 0.2392, 0.8698, 0.5], ["Pd", "2c", 0, 0.5, 0], ["Ga", "4h", 0.2464, 0.1281, 0.5]], "relaxed_in": "r²SCAN", "starting_structure": "a calculated one from the Alexandria database"}, "ground_state": {"method": "r²SCAN", "program": "our DFT code", "energy_above_hull_meV_per_atom": 47, "magnetic_order": "ferromagnetic"}, "run_times": {"this_property": ["Our DFT code, r²SCAN single point with Bader charges (16 atoms, 512 k-points, spin-polarised): 66 s on 16 vCPUs (AMD EPYC)."]}}